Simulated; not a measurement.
{"formula": "ErRh4B4", "space_group": "P4_2/nmc", "property": "Bader charges", "method": {"name": "r²SCAN, with Bader's analysis of the density", "program": "our DFT code", "known_error": "In our tests on ten compounds of lanthanides with 4f in the core, our DFT code's charge on the lanthanide was 0.03 to 0.08 e higher than VASP's, and no other element's differed by more."}, "notes": ["A Bader charge is not an oxidation state: in a salt it's usually smaller, and in an alloy it also counts how the atoms share the space.", "Our own script averages the atoms' charges, and gives any maximum of the density on a bond between two like atoms of a non-metal or metalloid to those atoms.", "Electrons between the atoms, as in an electride, count as an atom's unless the density has a maximum there.", "The remaining notes are on the crystal's structure and ground state.", "Er is calculated as trivalent, with its 4f electrons held in the core, so their moment and levels are left out. Its PAW file is pslibrary's, regenerated with an added f projector that was set by agreement with VASP."], "values": {"mean_charges_e": {"Er": 1.79, "Rh": -0.34, "B": -0.11}, "mean_basin_volumes_Å3": {"Er": 13.7, "Rh": 14.7, "B": 7.7}}, "structure": {"origin_choice": 2, "cell": {"a": 5.296, "c": 7.388}, "sites": [["Er", "2a", 0.75, 0.25, 0.75], ["Rh", "8g", 0.25, 0.5016, 0.6038], ["B", "8g", 0.25, 0.0801, 0.899]], "relaxed_in": "r²SCAN", "starting_structure": "a measured one from the Crystallography Open Database"}, "ground_state": {"method": "r²SCAN", "program": "our DFT code", "energy_above_hull_meV_per_atom": 16, "magnetic_order_without_4f_moments": "none"}, "run_times": {"this_property": ["Our DFT code, r²SCAN single point with Bader charges (18 atoms, 490 k-points): 24 s on 16 vCPUs (AMD EPYC)."]}}